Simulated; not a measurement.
{"formula": "Y2PdAl", "space_group": "P4/mmm", "property": "Bader charges", "method": {"name": "r²SCAN, with Bader's analysis of the density", "program": "our DFT code", "known_error": "In our tests on over 100 crystals, our DFT code's and VASP's mean charges of an element differed by 0.01 e in the median, and by about 0.3 e at most, in perchlorates, where our DFT code's match a calculation with all the electrons."}, "notes": ["A Bader charge is not an oxidation state: in a salt it's usually smaller, and in an alloy it also counts how the atoms share the space.", "Our own script averages the atoms' charges, and gives any maximum of the density on a bond between two like atoms of a non-metal or metalloid to those atoms.", "Electrons between the atoms, as in an electride, count as an atom's unless the density has a maximum there."], "structure": {"cell": {"a": 3.55, "c": 7.144}, "sites": [["Y", "2g", 0, 0, 0.2379], ["Pd", "1c", 0.5, 0.5, 0], ["Al", "1d", 0.5, 0.5, 0.5]], "relaxed_in": "r²SCAN", "starting_structure": "a calculated one, made by putting other elements into a structure from the Materials Project or the Crystallography Open Database and relaxing it with the learned potential PET-OMat"}, "values": {"mean_charges_e": {"Y": 1.52, "Pd": -1.73, "Al": -1.3}, "mean_basin_volumes_Å3": {"Y": 16.6, "Pd": 28.1, "Al": 28.8}}, "ground_state": {"method": "r²SCAN", "program": "our DFT code", "energy_above_hull_meV_per_atom": 45, "magnetic_order": "none"}, "run_times": {"this_property": ["Our DFT code, r²SCAN single point with Bader charges (4 atoms, 2,366 k-points): 16 s on 4 vCPUs (AMD EPYC)."]}}